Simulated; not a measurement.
{"formula": "In6S7", "space_group": "P2_1/m", "property": "point defect", "of": {"defect": "S vacancy", "site": ["S", "2e", 0.2381, 0.25, 0.2286]}, "method": {"name": "DD-RSH-CAM supercell at one k-point, with the atoms held where r²SCAN left them after a search in PBEsol, and corrected for its size", "program": "VASP 6.6.1, with our DFT code for the band gap and the permittivities, and pydefect 0.10.1 for the correction", "known_error": "Seven anion vacancies' levels were 0.2 eV from measured ones on average."}, "notes": ["Those differ slightly, which adds to the error of any difference between the runs, and can by itself fail a check.", "VASP then ran DD-RSH-CAM on four of the defect's structures and on the perfect cell, with the atoms held. Those are the states that were stable in r²SCAN or might become so, and the hybrid hasn't tested any other charge. The valence-band top is the perfect cell's highest level, moved by r²SCAN's step from its k-point to the true top, and the gap of 0.9 eV is DD-RSH-CAM's by our DFT code. DD-RSH-CAM's share of exact exchange falls from 100% at short range to 11% at long range, which is the inverse of the crystal's electronic permittivity, and is half way between at 0.4 Å.", "Only the nearest neighbours are listed, so longer bonds may be left out."], "caution": "Some of these results are doubtful; see the notes after them.", "structure": {"cell": {"a": 9.168, "b": 3.906, "c": 17.39, "beta": 101.98}, "sites": [["In", "2e", 0.0239, 0.25, 0.1035], ["In", "2e", 0.0711, 0.25, 0.6238], ["In", "2e", 0.327, 0.25, 0.9689], ["In", "2e", 0.4719, 0.25, 0.7768], ["In", "2e", 0.6442, 0.25, 0.4531], ["In", "2e", 0.8172, 0.25, 0.6875], ["S", "2e", 0.1163, 0.25, 0.8485], ["S", "2e", 0.1671, 0.25, 0.4971], ["S", "2e", 0.2381, 0.25, 0.2286], ["S", "2e", 0.537, 0.25, 0.0894], ["S", "2e", 0.5583, 0.25, 0.5898], ["S", "2e", 0.7511, 0.25, 0.324], ["S", "2e", 0.8313, 0.25, 0.9675]], "relaxed_in": "r²SCAN", "starting_structure": "a measured one from the Crystallography Open Database"}, "values": {"host_band_gap_eV": 0.93}, "ground_state": {"method": "r²SCAN", "program": "our DFT code", "energy_above_hull_meV_per_atom": 23, "magnetic_order": "none"}, "notes_on_the_results": {"notes": ["Charges from +2 to −2 were calculated, in a supercell of 78 atoms whose images lie 10.0 Å apart. There, at one mean-value k-point, away from Γ, VASP relaxed 18 defect structures with PBEsol, and then, with r²SCAN, the best at each charge that the defect held. A relaxation stops, often at its first step in the second functional, once it is predicted to gain under 4 meV more in the first or 8 meV in the second, and that gain is counted. One that runs out of steps may have up to 50 meV left. The size correction (after Kumagai and Oba) uses a static permittivity of 20 to 69 by axis, from our DFT code's perturbation theory with r²SCAN. That functional gives this crystal a direct gap of only 0.46 eV, so the permittivity is a rough one, from a coarse k-mesh that avoids the points of high symmetry. Of three sites it is on the one that is lowest at a charge of 0, by 0.21 and 0.50 eV in PBEsol. Its other charges were started only there, and on another site its levels may differ. Of the seven sites that S has, only three were calculated.", "As the Fermi level rises through the gap, the defect's charge seems to go from +2 to 0, then −2. (+2/0) isn't settled, and came out 0.26 eV above the valence-band top and 0.67 eV below the conduction-band bottom. It takes more than one electron at once (negative U), and there the charge +1 lies 0.48 eV higher. (0/−2) isn't settled: at a charge of −1, its hole might trap itself in so polar a crystal, and no distortion that would trap it was calculated. Whatever that state's energy, the charges 0 and −2 cross 0.85 eV above the valence-band top and 0.08 eV below the conduction-band bottom. The charge of 0 may not be stable at all, since the state at a charge of −1 may lie lower.", "Counting from the valence-band top, the study from r²SCAN's energies, in HSE06's gap of 0.8 eV, has (+2/0) at 0.17 eV; (0/−2) unsettled at 0.70 eV. That puts (+2/0) 0.64 eV below HSE06's conduction-band bottom.", "At a charge of 0, its 3 nearest In (at first 2.55 to 2.61 Å away) move by up to 0.2 Å outwards and 0.3 Å inwards. At a charge of −2, its 3 nearest In (at first 2.55 to 2.61 Å away) move by 0.2 to 0.4 Å inwards. At a charge of +2, one In atom nearby moves 1.7 Å towards the site, and then has 2 S at 2.64 to 2.73 Å and 2 In at 2.98 to 3.19 Å.", "That near the valence-band top, and at so high a charge, (+2/0) may not lie in the gap at all, given the error of the correction for the cell's size.", "The remaining notes are on the crystal's structure and ground state.", "In r²SCAN, a gap as narrow as this crystal's is often half the real one, or less."]}, "run_times": {"this_property": ["Our DFT code, r²SCAN DFPT permittivity and Born charges with their ground state (26 atoms, 72 k-points, further k-points of its own for the field's response): 3.6 min on 16 vCPUs (AMD EPYC).", "Our DFT code, RPA@r²SCAN dielectric matrix at one q-point with its ground state (26 atoms, 2 k-points, 2,541 empty bands, 100 eV screening cutoff): 2.3 min on 16 vCPUs (AMD EPYC).", "Our DFT code, DD-RSH-CAM single point (26 atoms, 30 k-points): 4.1 min on 32 vCPUs (AMD EPYC).", "Our DFT code, DD-RSH-CAM's screened stand-in single point with band energies (26 atoms, 30 k-points, bands at 2 k-points): 6.0 min on 32 vCPUs (AMD EPYC).", "Our DFT code, r²SCAN single point (26 atoms, 16 k-points): 12 s on 4 vCPUs (AMD EPYC).", "Our DFT code, r²SCAN single point (26 atoms, 72 k-points): 11 s on 16 vCPUs (AMD EPYC).", "Our DFT code, HSE06 single point with band energies (26 atoms, 30 k-points, bands at 2 k-points): 4.8 min on 32 vCPUs (AMD EPYC).", "Our DFT code, r²SCAN single point with band energies (26 atoms, 42 k-points, bands at 4 k-points): 11 s on 16 vCPUs (AMD EPYC).", "Our DFT code, r²SCAN DFPT permittivity and Born charges with their ground state (26 atoms, 18 k-points): 5.8 min on 16 vCPUs (AMD EPYC).", "Our DFT code, r²SCAN DFPT Γ-point phonons with their ground state (26 atoms, 18 k-points): 45 min on 16 vCPUs (AMD EPYC).", "pydefect, finite-size charge corrections, 19 runs: 2 to 4 s each on 4 vCPUs (AMD EPYC), summing to 54 s.", "Its runs, timed or not, include those on the perfect crystal, and the semilocal search for the defect's structures."]}}